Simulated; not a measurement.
{"step": "NiCp(NO)* + H* → Ni(NO)* + CpH*", "abbreviations": {"CpH": "cyclopentadiene, C5H6", "Cp": "cyclopentadienyl, C5H5"}, "face": "NiSi₂(111)", "about": "Part of a network of reactions for the thermal atomic layer deposition of NiSi2 on itself. The slab was cut from the crystal at rev-vdW-DF2's lattice (a = 5.437 Å), and is 10.9 Å thick, with its lowest 50% of atoms held and Si outermost. In rev-vdW-DF2 it had the lowest surface energy of 18 endings of 9 low-index faces that aren't polar, each in its smallest cell, at chemical potentials midway between those of the film's equilibria with its two neighbouring solids. In rev-vdW-DF2's tests of this slab with Cl, CO and an adatom, a finer k-mesh than the energies' moved an energy of adsorption by up to 0.02 eV (2.5%), a wider cell (where the site was the same) by 0.009 eV (1.1%), and more held layers by 0.01 eV (1.2%), where the percentages are of those energies' mean size.", "method": "Plane-wave PAW DFT in our DFT code. rev-vdW-DF2 made the structures and vibrations, from starts that learned potentials proposed, and r²SCAN+rVV10, optB88-vdW and RPBE are single points on those structures. optB88-vdW is close kin to rev-vdW-DF2, so their agreement shows little, and RPBE has no dispersion, so it binds large fragments too weakly. A star marks what is adsorbed. Each fragment is alone in its cell on a clean face, where a film that grows is crowded and rough. Energies are electronic, with no zero-point energy unless they say so. The slab is Ni36Si72, with its lowest 54 atoms held, in a cell of 1.15 nm² by 27.5 Å, with a dipole correction. Its k-mesh is 2×2 shifted for structures and 3×3 shifted for energies, which are extrapolated from a Gaussian smearing of 0.2 eV. Each energy had a search for lower electronic states. rev-vdW-DF2's also tested for a magnet, and the other methods have spin only where it found one. Wavenumbers are with the slab held still, so by the reduced mass the stretch of a bond to one of its atoms is too low, by up to about half where that atom is much the lighter. Reactants and products are each at their lowest found, and apart, from runs that aren't among those timed here. For a metal complex that any cycle doses, a whole silane, H2, O2, O3 and N2O, that is only among the forms in which it lands from the gas. Atoms count as bonded within 1.22 times the sum of their covalent radii plus 0.1 Å, and hollows of different stacking aren't told apart.", "search": "The learned potential PET-MAD began 64 scans, and refined the lowest, which it also tried at 24 other places. Another learned potential climbed from 32 copies of the lowest tops. DFT tried 3 of the lowest paths, and a lower one may exist. Moves between sites and conformers are taken to be faster than the step. One calculator jumped between all these structures, which is the likely cause of any warning on its trajectory's energy.", "known_errors": ["Against 15 barriers of small molecules on Ru, Rh, Ir and NiAl, derived from measurements (three are those of functionals that match molecular beams, one of them RPBE), the mean absolute error was 0.41 eV (46% of the mean size) in rev-vdW-DF2, 0.50 (55%) in r²SCAN+rVV10, 0.35 (39%) in optB88-vdW and 0.16 (18%) in RPBE. On average rev-vdW-DF2 put the 7 from the gas 0.56 eV (77%) too low, the 5 splittings on the surface 0.29 eV (31%) too low and the 3 recombinations 0.28 eV (22%) too high. In rev-vdW-DF2, 29 differences between them of over 0.2 eV (0.87 on average) were 58% off, and 86% had the right sign. So rev-vdW-DF2 missed our pass mark (0.2 eV and 25%, with differences under 50% off and 85% right in sign). RPBE met it. Trends between faces are barely tested. No measured case had a halogen, a precursor or a large ligand, or was on Mo or a silicide.", "In all 26 whole reactions that were checked against tabulated enthalpies (of metal halides, carbonyls and RuO₄), all four methods put the way from the gaseous precursor to the film too far uphill, by a mean 1.6 to 1.9 eV a molecule (47% to 57% of the mean size). Their spread doesn't show this error, and how it's shared among the steps is unknown.", "A random 162 steps were searched again on PET-MAD alone, about three times as hard and from another seed. In rev-vdW-DF2 its top was over 0.1 eV lower (about 14% of a typical barrier) in 24, and that much higher in 11. Only 10 of the lower ones were converged saddles that lead to the products, and those were at most 0.5 eV lower.", "As a test of the program alone, VASP made r²SCAN+rVV10 single points on the same structures for 1099 steps of smaller fragments without spin. Its barriers differed from our DFT code's by a mean 0.004 eV (0.6% of their mean size), and by at most 0.03."], "outcome": "The top is a saddle that was converged on DFT's forces, with a negative curvature along its mode. DFT relaxations from its two sides gave the structures before and after it. Those could stop at 0.05 eV/Å, so either may be a shelf and no true minimum.", "reaction_energy_eV": {"rev-vdW-DF2": -0.34, "r²SCAN+rVV10": -0.2, "optB88-vdW": -0.16, "RPBE": -0.55, "range": "0.39 eV, 125% of their mean size (0.18 eV without RPBE)", "signs": "agree"}, "in_rev-vdW-DF2": {"apart": {"NiCp(NO)*": "Ni to 1 Si; N to 1 Ni and 1 Si; O to 1 Si", "H*": "H to 1 Si", "Ni(NO)*": "Ni to 3 Ni and 4 Si", "CpH*": "C to 1 Si (×2)"}, "along_the_path": {"before": {"eV_against_the_top_on_the_structures_mesh": -0.04, "parting_Ni1–C2_Å": 2.24, "forming_C6–H14_Å": 2.0, "bonded": "Ni to 1 Ni and 2 Si; O to 1 Si; H to 1 Si"}, "top": {"eV_against_the_top_on_the_structures_mesh": 0.0, "parting_Ni1–C2_Å": 2.31, "forming_C6–H14_Å": 1.6, "bonded": "Ni to 1 Ni and 2 Si; O to 1 Si; H to 1 Si"}, "after": {"eV_against_the_top_on_the_structures_mesh": -0.61, "parting_Ni1–C2_Å": 2.71, "forming_C6–H14_Å": 1.1, "bonded": "Ni to 1 Ni and 2 Si; O to 1 Si"}}, "at_the_top": {"bonds_to_the_slab_Å": {"Ni1–Si(s)": [2.37, 2.37], "Ni1–Ni(s)": [2.61], "O13–Si(s)": [1.91], "H14–Si(s)": [1.6]}, "own_bonds_Å": {"Ni1–C2": 2.31, "C2–C4": 1.4, "C4–C6": 1.43, "C6–C8": 1.43, "Ni1–C10": 2.31, "C2–C10": 1.45, "C8–C10": 1.4, "Ni1–N12": 1.7, "N12–O13": 1.25}, "bader_charge_e": -1.04, "bader_charges_e": {"Ni1": 0.31, "C2": -0.13, "C4": -0.04, "C6": -0.08, "C8": -0.04, "C10": -0.13, "N12": -0.09, "O13": -0.72}, "work_function_eV": {"clean": 4.74, "with_it": 4.84}, "d_band_centre_of_the_bonded_atoms_when_clean_eV": -2.67, "largest_move_of_a_slab_atom_Å": 0.16, "wavenumbers_cm-1": "404i 30 60 64 101 115 121 139 146 185 201 278 379 431 530 540 574 580 698 699 795 797 816 817 894 961 998 1012 1039 1099 1162 1246 1274 1288 1331 1431 1440 3097 3101 3112 3133 3137", "structure_Å": "Ni1 0.00 0.00 1.61; C2 1.50 -0.05 3.37; H3 1.09 0.92 3.66; C4 2.87 -0.34 3.27; H5 3.68 0.39 3.26; C6 3.01 -1.75 3.13; H7 3.95 -2.30 3.15; C8 1.71 -2.34 3.25; H9 1.49 -3.41 3.23; C10 0.77 -1.31 3.35; H11 -0.27 -1.45 3.64; N12 -1.40 0.81 2.14; O13 -2.45 1.42 1.83; H14 2.90 -1.67 1.54; Ni(s) 0.88 -0.51 -0.79; Si(s) -1.06 -1.51 0.12; Si(s) 0.78 1.67 0.13; Si(s) -2.94 1.70 0.00; Si(s) 2.79 -1.61 -0.06"}}, "run_times": ["a search for a fragment's poses with the learned potential PET-MAD (121 atoms): 2,072 s on 16 vCPUs (Intel Xeon).", "a search for a step's saddles with the learned potential PET-MAD (122 atoms): 7,992 s on 16 vCPUs (Intel Xeon).", "rev-vdW-DF2 search for a saddle and its ends in our DFT code, with the learned potential PET-MAD choosing the steps, 2 runs (122 atoms): 568 to 2,510 s each on 16 vCPUs (AMD EPYC, Intel Xeon).", "rev-vdW-DF2 relaxation of a slab in our DFT code (108 atoms): 33 s on 16 vCPUs (AMD EPYC).", "rev-vdW-DF2 single point on a slab in our DFT code, with a search for lower electronic states, 3 runs (108 to 122 atoms): 26 to 816 s each on 16 vCPUs (AMD EPYC, Intel Xeon).", "r²SCAN+rVV10 single point on a slab in our DFT code, with a search for lower electronic states, 2 runs (108 to 122 atoms): 128 to 159 s each on 16 vCPUs (AMD EPYC).", "optB88-vdW single point on a slab in our DFT code, with a search for lower electronic states, 2 runs (108 to 122 atoms): 47 to 96 s each on 16 vCPUs (AMD EPYC).", "RPBE single point on a slab in our DFT code, with a search for lower electronic states, 2 runs (108 to 122 atoms): 45 to 98 s each on 16 vCPUs (AMD EPYC, Intel Xeon).", "searches for saddles and their ends with a learned potential, and not DFT (122 atoms): 25 s on one shared H100.", "rev-vdW-DF2 force constants of an adsorbate by finite differences in our DFT code, 3 runs (122 atoms): 529 to 1,486 s each on 16 vCPUs (AMD EPYC, Intel Xeon)."]}